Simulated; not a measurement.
{"formula": "Ce4UN5", "space_group": "I4/mmm", "property": "band gap", "method": {"name": "HSE06, without phonons or spin–orbit coupling", "program": "dft", "known_error": "In our tests HSE06 left no gap in two magnets that are measured to have one of about 1 eV or more."}, "notes": ["The calculation keeps the crystal's symmetry, so it could miss a gap that needs orbitals or charges to order, or atoms to pair.", "The remaining notes are on the crystal's structure and ground state.", "r²SCAN leaves the 4f electron of trivalent Ce at the Fermi level, which can make an insulator a metal. A partly filled 4f shell has several states in r²SCAN, and a calculation can end in one that is up to 0.1 eV per atom above the lowest.", "A partly filled 5f shell has several states in r²SCAN, and a calculation can end in one that is up to 0.1 eV per atom above the lowest, with another gap and another ranking of the magnetic orders. In our tests, r²SCAN's volumes for metals with moments on uranium ran from 4% too small to 7% too large. In our tests against measurement, r²SCAN bound U₂N₃ too strongly, by 0.12 to 0.15 eV per atom, though it had UN's formation energy right.", "DFT can miss strong correlation in the 5f bands of uranium, so the real states at the Fermi level may be quite different.", "r²SCAN can give a metal moments that are too large, or that the real one lacks, and can choose the wrong order."], "caution": "The crystal's structure or ground state is in some doubt; see the notes after the results.", "values": {"band_gap_eV": 0.0}, "structure": {"cell": {"a": 3.569, "c": 25.109}, "sites": [["Ce", "4e", 0, 0, 0.1997], ["Ce", "4e", 0, 0, 0.4012], ["U", "2a", 0, 0, 0], ["N", "2b", 0, 0, 0.5], ["N", "4e", 0, 0, 0.0936], ["N", "4e", 0, 0, 0.2994]], "relaxed_in": "r²SCAN", "starting_structure": "a calculated one, made by putting other elements into a structure from the Materials Project or the Crystallography Open Database and relaxing it with the learned potential PET-OMat"}, "ground_state": {"method": "r²SCAN", "program": "dft", "energy_above_hull_meV_per_atom": 34, "band_gap_eV": 0.0, "band_gap_with_spin_orbit_eV": 0.0, "magnetic_order": "ferrimagnetic", "kind_of_order_is_decided_in_this_method": false}, "notes_on_the_results": {"notes": ["Neither spin has a gap at the Fermi level in HSE06.", "The remaining notes are on the crystal's structure and ground state.", "The ground state's moments on uranium are the spins alone, without the orbital moments that spin–orbit coupling brings. The real moments on uranium, and their order, may be quite different, and in many such metals they vanish.", "The magnetic order is undecided, since the lowest states are too close to rank with confidence."]}, "run_times": {"this_property": ["HSE06 single point with band energies, unfinished (10 atoms, 144 k-points, bands at 9 k-points, spin-polarised): 5.0 h on 16 vCPUs (Intel Xeon).", "PBEsol+U single point, 3 runs (10 atoms, 25 k-points, spin-polarised): 6 to 7 s each on 4 vCPUs (AMD EPYC), summing to 20 s.", "PBEsol+U search for the lowest filling of the orbitals (10 atoms, 25 k-points, spin-polarised, light settings): 48 s on 4 vCPUs (AMD EPYC).", "HSE06 single point with band energies (10 atoms, 144 k-points, bands at 9 k-points, spin-polarised): 4.4 h on 16 vCPUs (Intel Xeon).", "Together these used 150 vCPU-hours."]}}